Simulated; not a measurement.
{"reaction": "[Co(H₂O)₆]²⁺ + SO₃²⁻ ⇌ [Co(SO₃)(H₂O)₅] + H₂O", "what": "Binding of SO₃²⁻, to give Co(II) with 1 × sulfite, at a net charge of 0", "ligand": {"name": "sulfite", "as_a_neutral_molecule": "H₂SO₃", "SMILES_without_its_movable_protons,_and_with_its_donors_numbered": "[O-:1][S:4]([O-:2])=[O:3]"}, "about": "An equilibrium in water at 25 °C and infinite dilution, of the sort that decides what wet etches, cleans and polishes dissolve and keep in solution. A complex here has one central atom, and is given in its lowest form found, with whatever number of bound waters that has. Ions and ligands are crossed to fill series, so many of these species would really precipitate, polymerise or react further, or form too slowly to be seen, and none of that is considered.", "series": ["Binding of SO₃²⁻, to give M(II) with 1 × sulfite, at a net charge of 0", "Binding of L, with a charge of −2, to give Co(II) with 1 × L, at a net charge of 0", "Binding of SO₃²⁻, to give Co(II) with n × sulfite, at a net charge of +2 − 2n"], "method": {"solvent": "There are two models of the water, both inside a continuum. The fuller one gives each solute 12 explicit outer waters, beyond any that are bound to its centre. The other has no outer waters. The continuum has no hydrogen bonds, and hydrates small or highly charged ions too weakly, so without outer waters a reaction that neutralises charge is often too favourable by many powers of ten.", "structures": "The learned potential OrbMol-v2, with a cheap continuum and corrections from DFT, searched the number of bound waters, the donors, the protons' places, the shape and the conformation. The lowest forms were then relaxed in B3LYP-D4 by PySCF, in C-PCM water with SMD's radii, with def2-SVP on H to F, def2-TZVP on heavier atoms (less the main groups' f functions), and diffuse functions on N, chalcogens and halogens. They were ranked by their free energy in ωB97M-V, the main method, less 8 kJ/mol for each bound water, which is our estimate of its gain from outer waters. The lowest was given outer waters, as were any close second and any likely form with one or two more bound waters, which may last only among outer ones. The lowest of those was then taken, by that method and the potential's vibrations, or by DFT's own where those were in doubt. It's used in every method. The model with no outer waters uses the form from which that cluster was begun, which needn't be its own lowest. Except under its clusters, a species is described below as it is with no outer waters.", "outer_waters": "The learned potential searched about 250 arrangements of the outer waters on that form, and B3LYP-D4 relaxed the whole of the likeliest cluster in which the solute keeps its protons and ligands. Its vibrations are from one-sided differences of DFT's forces, less the potential's estimate of their anharmonic error. A solute X has the chemical potential of X(H₂O)₁₂, less that of (H₂O)₁₂ at a twelfth of the liquid's concentration. One minimum so stands for the liquid's many arrangements. Bound waters may come off as it relaxes, which leaves more than 12 outer ones, and those further ones are subtracted at water's own chemical potential. The solute's conformation isn't searched again among the waters, so it may keep an inner hydrogen bond that they would really open. A free ligand, or an ion with only water's ligands, usually has the mean of two or three independent searches. Any CCSD(T) value with outer waters is ωB97M-V's, plus what CCSD(T) changes in the reaction without them, in which each proton is for this counted as H₃O⁺ less H₂O. There is none if a species has another form among the waters.", "free_energies": "All methods share the terms for nuclear motion: a rigid rotor with B3LYP-D4's unscaled harmonic vibrations, from differences of its forces, with Grimme's free-rotor entropy for modes under about 100 cm⁻¹. Small imaginary wavenumbers, which waters' nearly free turns often give, count as real. The terms include the spin's multiplicity and the symmetry number, which for a complex and its clusters is that of its donors on the nearest ideal polyhedron, halved if it's chiral and its ligand isn't. A linear complex has the whole molecule's, if that is larger. Other forms, conformers and orbital degeneracy aren't counted. Solutes are at 1 mol/L, and water is the pure liquid.", "energies": "Final energies are single points by PySCF, in the def2-TZVPD basis with density fitting, in SMD's continuum of water at 25 °C, with SMD18's radii for Br and I and at least 2 Å for each metal. Elements past Kr have def2's scalar-relativistic core potentials, and there is no other relativity, no spin–orbit coupling and no counterpoise correction. The second continuum is C-PCM, with 1.2 times the van der Waals radii (1.32 Å for H, and at least 2.4 Å for metals) and no surface tensions. The values in a vacuum are on the same structures. There most ions with two or more negative charges don't bind their last electrons, which only the basis holds in. Open shells are unrestricted. Several fillings of the centre's open shell were tried where its levels lie close.", "water": "With outer waters, a water molecule's chemical potential is the step from (H₂O)₁₂ to (H₂O)₁₃, by the means of about 16 searches of each. Without them, it's that of one molecule in the continuum, at 55.34 mol/L.", "properties": "Charges, spins and Wiberg's bond orders are of ωB97M-V's orbitals in SMD, in intrinsic atomic orbitals that are built on the free atoms' Hartree–Fock orbitals. The frontier levels are that calculation's too, where the lowest empty one is often a diffuse state, and the dipole is about the centre of mass.", "tests": "Of 464 species that were searched again with twice the starts, 13 came out over 14 kJ/mol lower with outer waters, which is 2.5 powers of ten in a constant, and 13 as much higher. The largest fall was 25 kJ/mol. Of 925 searches of outer waters on ions that had several, 1 ended over 25 kJ/mol above their middle one, or the lower of two. Such a stray is left out, but wouldn't be noticed in a complex with a ligand, which nearly always has only one. In 189 reactions with no outer waters, ωB97M-V/def2-QZVPPD was 2.9 kJ/mol from the main method on average (4.2% of their free energies' mean size). In 189 reactions with no outer waters, ωB97M-V by Psi4 was 0.9 kJ/mol from the main method on average (1.3% of their free energies' mean size).", "runs": "The runs below include those on rival forms, whose warnings needn't apply to the forms that are used."}, "results": [{"model": "with 12 outer waters", "equation": "[Co(H₂O)₆]²⁺ + SO₃²⁻ ⇌ [Co(SO₃)(H₂O)₅] + H₂O", "known_error": "Against 553 binding constants that were measured, or follow from measured constants, ωB97M-V's values with 12 outer waters were 2.5 powers of ten off on average (50% of their mean size), with a mean error of +1.8. The other methods' average misses were: PBE0-D3(BJ) 3.3, r²SCAN-D4 2.9, CCSD(T) 2.5 (on 131). Between like-charged cases that differ only in the ion or the ligand, the 2741 changes were off by 67% of their measured mean size, and 92% of the 1754 of a power of ten or more had the right sign. Within one oxidation state, the 2708 changes were off by 67% of their measured mean size, and 92% of the 1736 of a power of ten or more had the right sign. The check of ωB97M-V, whose marks were 2 powers of ten, 50% and 85%, was missed. For the 172 with a ligand that we class, like this one, as binding by two donors, the mean error was +2.3, with a standard deviation of 1.8. For the 77 with this case's charges, the mean error was +2.1, with a standard deviation of 2.1. For the 52 with this ion, the mean error was +2.8, with a standard deviation of 2.4. Too few have this ligand to give an error for those.", "scatter": "Independent searches of one solute's outer waters scatter by about 6 kJ/mol, which here is a standard deviation of about 1.3 in the value.", "log₁₀ K of binding": {"ωB97M-V": 5.6, "PBE0-D3(BJ)": 7.5, "r²SCAN-D4": 6.4}, "agreement": "The 3 methods agree in sign, and span 1.9, or 34% of ωB97M-V's value. They share the structures and the model of the water, whose errors aren't in that spread."}, {"model": "with no outer waters", "equation": "[Co(H₂O)₆]²⁺ + SO₃²⁻ ⇌ [Co(SO₃)(H₂O)₅] + H₂O", "known_error": "Against 553 binding constants that were measured, or follow from measured constants, ωB97M-V's values with no outer waters were 9.3 powers of ten off on average (185% of their mean size), with a mean error of +9.3. The other methods' average misses were: PBE0-D3(BJ) 10.0, r²SCAN-D4 10.1, LC-ωPBE-D3(BJ) 10.4, CCSD(T) 9.1 (on 188). Between like-charged cases that differ only in the ion or the ligand, the 2741 changes were off by 121% of their measured mean size, and 93% of the 1754 of a power of ten or more had the right sign. Within one oxidation state, the 2708 changes were off by 120% of their measured mean size, and 93% of the 1736 of a power of ten or more had the right sign. The check of ωB97M-V, whose marks were 2 powers of ten, 50% and 85%, was missed. For the 172 with a ligand that we class, like this one, as binding by two donors, the mean error was +9.8, with a standard deviation of 4.6. For the 77 with this case's charges, the mean error was +10.2, with a standard deviation of 3.4. For the 52 with this ion, the mean error was +7.8, with a standard deviation of 5.1. Too few have this ligand to give an error for those.", "log₁₀ K of binding": {"ωB97M-V": 15.1, "PBE0-D3(BJ)": 16.1, "r²SCAN-D4": 17.2, "LC-ωPBE-D3(BJ)": 15.4}, "agreement": "The 4 methods agree in sign, and span 2.1, or 14% of ωB97M-V's value. They share the structures and the model of the water, whose errors aren't in that spread.", "in_another_continuum": {"ωB97M-V in C-PCM": 22.0}}], "free_energy's_parts_kJ_per_mol": {"ωB97M-V energy in a vacuum": -1714.4, "ωB97M-V SMD solvation": 1607.5, "B3LYP-D4 nuclear motion, with spin and symmetry": 20.8, "total with no outer waters": -86.1, "ωB97M-V change to the model with outer waters": 54.3, "total with 12 outer waters": -31.8}, "species": [{"species": "[Co(H₂O)₆]²⁺", "spin": "quartet", "spins_tried": ["quartet"], "ωB97M-V_⟨S²⟩": 3.754, "coordination_number": 6, "shape": "octahedral", "bonds_to_the_centre": [{"donor": "H₂O", "B3LYP-D4_lengths_Å": [2.112, 2.113, 2.113, 2.126, 2.126, 2.126], "ωB97M-V_bond_orders": [0.16, 0.16, 0.16, 0.16, 0.16, 0.16]}], "ωB97M-V_charges_e": {"Co": 1.44, "H₂O, on average": 0.09}, "ωB97M-V_spin_on_the_centre": 2.8, "most_positive_proton": {"on": "O", "ωB97M-V_charge_e": 0.436, "B3LYP-D4_bond_length_Å": 0.971}, "ωB97M-V_levels_eV": {"highest filled": -10.672, "lowest empty": 0.311}, "ωB97M-V_dipole_D": 8.37, "ωB97M-V_SMD_solvation_energy_kJ_per_mol": -928.8, "B3LYP-D4_zero_point_energy_kJ_per_mol": 384.8, "B3LYP-D4_symmetric_stretch_of_the_bonds_to_the_centre_cm⁻¹": 346, "symmetry_number": 24, "searched": {"relaxations by the learned potential": 396, "constitutions ranked by DFT": 13, "forms that DFT began to relax": 12}, "other_forms": [{"form": "[Co(H₂O)₅]²⁺", "spin": "quartet", "shape": "trigonal bipyramidal", "donors": {"H₂O": 5}, "free_energy_above_it_with_no_outer_waters_kJ_per_mol": {"ωB97M-V": 27.5, "PBE0-D3(BJ)": 23.6, "r²SCAN-D4": 29.8, "LC-ωPBE-D3(BJ)": 21.7}}], "its_clusters_with_outer_waters": [{"hydrogen_bonds_given_to_the_outer_waters": 12, "hydrogen_bonds_taken_from_them": 6, "ωB97M-V_charge_on_them_e": 0.52, "B3LYP-D4_bonds_to_the_centre_Å": {"H₂O": [2.138, 2.142, 2.143, 2.153, 2.156, 2.156]}, "ωB97M-V_chemical_potential_less_that_with_no_outer_waters_kJ_per_mol": -12.3}, {"hydrogen_bonds_given_to_the_outer_waters": 12, "hydrogen_bonds_taken_from_them": 3, "ωB97M-V_charge_on_them_e": 0.63, "B3LYP-D4_bonds_to_the_centre_Å": {"H₂O": [2.072, 2.134, 2.137, 2.148, 2.15, 2.172]}, "ωB97M-V_chemical_potential_less_that_with_no_outer_waters_kJ_per_mol": -23.4}, {"hydrogen_bonds_given_to_the_outer_waters": 12, "hydrogen_bonds_taken_from_them": 4, "ωB97M-V_charge_on_them_e": 0.59, "B3LYP-D4_bonds_to_the_centre_Å": {"H₂O": [2.073, 2.13, 2.151, 2.156, 2.162, 2.167]}, "ωB97M-V_chemical_potential_less_that_with_no_outer_waters_kJ_per_mol": -14.9}]}, {"species": "SO₃²⁻", "spin": "singlet", "ωB97M-V_most_negative_donor's_charge_e": -1.2, "ωB97M-V_levels_eV": {"highest filled": -7.497, "lowest empty": 1.403}, "ωB97M-V_dipole_D": 2.82, "ωB97M-V_SMD_solvation_energy_kJ_per_mol": -1006.7, "B3LYP-D4_zero_point_energy_kJ_per_mol": 24.2, "symmetry_number": 3, "searched": {"relaxations by the learned potential": 176, "constitutions ranked by DFT": 1, "forms that DFT began to relax": 4}, "its_clusters_with_outer_waters": [{"hydrogen_bonds_given_to_the_outer_waters": 0, "hydrogen_bonds_taken_from_them": 9, "ωB97M-V_charge_on_them_e": -0.74, "ωB97M-V_chemical_potential_less_that_with_no_outer_waters_kJ_per_mol": -51.6}, {"hydrogen_bonds_given_to_the_outer_waters": 0, "hydrogen_bonds_taken_from_them": 8, "ωB97M-V_charge_on_them_e": -0.67, "ωB97M-V_chemical_potential_less_that_with_no_outer_waters_kJ_per_mol": -49.1}, {"hydrogen_bonds_given_to_the_outer_waters": 0, "hydrogen_bonds_taken_from_them": 9, "ωB97M-V_charge_on_them_e": -0.72, "ωB97M-V_chemical_potential_less_that_with_no_outer_waters_kJ_per_mol": -54.0}]}, {"species": "[Co(SO₃)(H₂O)₅]", "spin": "quartet", "spins_tried": ["quartet"], "ωB97M-V_⟨S²⟩": 3.755, "coordination_number": 6, "shape": "octahedral", "opposite_each_other": ["H₂O and H₂O", "H₂O and H₂O", "H₂O and O of SO₃"], "bonds_to_the_centre": [{"donor": "O of SO₃", "B3LYP-D4_lengths_Å": [2.072], "ωB97M-V_bond_orders": [0.23]}, {"donor": "H₂O", "B3LYP-D4_lengths_Å": [2.128, 2.129, 2.139, 2.153, 2.154], "ωB97M-V_bond_orders": [0.17, 0.17, 0.14, 0.14, 0.14]}], "ωB97M-V_charges_e": {"Co": 1.4, "SO₃": -1.57, "H₂O, on average": 0.03}, "ωB97M-V_spin_on_the_centre": 2.79, "most_positive_proton": {"on": "O", "ωB97M-V_charge_e": 0.433, "B3LYP-D4_bond_length_Å": 0.971}, "ωB97M-V_levels_eV": {"highest filled": -8.454, "lowest empty": 0.562}, "ωB97M-V_dipole_D": 24.45, "ωB97M-V_SMD_solvation_energy_kJ_per_mol": -297.2, "B3LYP-D4_zero_point_energy_kJ_per_mol": 351.9, "symmetry_number": 4, "searched": {"relaxations by the learned potential": 220, "constitutions ranked by DFT": 32, "forms that DFT began to relax": 9}, "other_forms": [{"form": "[Co(SO₃)(H₂O)₄]", "spin": "quartet", "shape": "octahedral", "donors": {"O of SO₃": 2, "H₂O": 4}, "free_energy_above_it_with_no_outer_waters_kJ_per_mol": {"ωB97M-V": -0.5, "PBE0-D3(BJ)": 3.9, "r²SCAN-D4": 5.9, "LC-ωPBE-D3(BJ)": -1.0}}], "B3LYP-D4_harmonic_wavenumbers_cm⁻¹": "28i 33 72 81 89 116 123 131 132 137 145 159 178 234 237 269 276 306 320 323 348 380 391 400 418 430 446 455 528 549 561 593 610 630 828 861 921 987 1007 1576 1581 1585 1597 1605 2901 2926 3750 3751 3752 3801 3802 3827 3828 3828", "B3LYP-D4_atoms_Å": "Co 0.000 0.000 0.000; O -1.402 -0.575 -1.413; S -2.691 0.222 -1.790; O -2.176 1.615 -2.197; O -3.423 0.425 -0.450; O 1.619 -0.416 -1.358; O 1.497 0.506 1.441; O -1.556 0.498 1.364; O -0.046 1.995 -0.741; O 0.039 -1.983 0.838; H 2.201 -1.152 -1.109; H -2.374 0.481 0.769; H -0.844 1.978 -1.363; H 0.880 -2.461 0.752; H 1.607 -0.132 2.165; H -0.630 -2.570 0.450; H 1.310 -0.626 -2.254; H 0.722 2.225 -1.285; H 2.389 0.650 1.086; H -1.699 -0.175 2.047", "forms_compared_with_outer_waters": {"about": "Each is from its own search, and as DFT left it. Their free energies are by ωB97M-V and the learned potential's vibrations, and are unsure by about 10 kJ/mol. ", "forms": [{"form": "[Co(SO₃)(H₂O)₅]", "spin": "quartet", "shape": "octahedral", "donors": {"O of SO₃": 1, "H₂O": 5}, "free_energy_kJ_per_mol": 0}, {"form": "[Co(SO₃)(H₂O)₄]", "spin": "quartet", "shape": "octahedral", "donors": {"O of SO₃": 2, "H₂O": 4}, "free_energy_kJ_per_mol": 3}]}, "its_clusters_with_outer_waters": [{"hydrogen_bonds_given_to_the_outer_waters": 7, "hydrogen_bonds_taken_from_them": 8, "ωB97M-V_charge_on_them_e": -0.04, "B3LYP-D4_bonds_to_the_centre_Å": {"O of SO₃": [2.178], "H₂O": [2.121, 2.126, 2.129, 2.162, 2.17]}, "ωB97M-V_chemical_potential_less_that_with_no_outer_waters_kJ_per_mol": -23.2}], "the_first_cluster's_B3LYP-D4_atoms_Å": "Co 0.000 0.000 0.000; O -1.411 -1.183 -1.163; S -2.811 -0.704 -1.688; O -2.450 0.488 -2.607; O -3.488 -0.095 -0.461; O 1.639 -0.337 -1.369; O 1.199 1.269 1.205; O -1.647 0.167 1.404; O -0.548 1.686 -1.180; O 0.621 -1.686 1.135; H 2.326 -0.893 -0.935; H -2.449 0.076 0.813; H -1.252 1.377 -1.813; H 1.521 -1.978 0.859; H 1.728 1.945 0.709; H 0.027 -2.452 0.938; H 1.281 -0.911 -2.095; H 0.227 1.968 -1.728; H 0.587 1.797 1.775; H -1.664 -0.599 1.999; O 2.630 3.164 -0.152; H 2.359 2.997 -1.082; H 2.280 4.043 0.060; O 2.998 -2.334 -0.097; H 2.759 -3.005 -0.787; H 3.905 -2.528 0.182; O -0.840 2.574 2.564; H -1.153 3.136 1.814; H -1.290 1.724 2.378; O 1.001 1.929 -5.161; H 0.549 2.724 -5.484; H 0.288 1.250 -5.060; O -1.741 3.768 0.233; H -1.228 3.115 -0.295; H -2.666 3.440 0.124; O -1.220 -3.496 0.248; H -1.397 -2.742 -0.367; H -0.826 -4.187 -0.305; O 1.989 -3.942 -2.049; H 2.598 -4.311 -2.706; H 1.434 -3.296 -2.544; O -0.843 -0.052 -4.740; H -1.391 -0.298 -5.501; H -1.480 0.152 -4.006; O -4.211 2.597 -0.295; H -3.953 1.646 -0.287; H -4.280 2.783 -1.258; O -4.025 2.664 -3.099; H -4.818 2.400 -3.589; H -3.506 1.830 -2.981; O 0.334 -1.971 -3.088; H 0.051 -1.423 -3.853; H -0.386 -1.828 -2.426; O 1.758 2.150 -2.548; H 1.942 1.223 -2.280; H 1.543 2.123 -3.514"}], "run_times": ["a search by a learned potential (OrbMol-v2, with a cheap continuum), with single points by B3LYP-D4 in C-PCM water in PySCF, 4 runs (3 to 22 atoms): 18 to 286 s each on 8 vCPUs (AMD EPYC).", "relaxation of the likeliest forms by B3LYP-D4 in C-PCM water, in PySCF, 2 runs (22 atoms): 819 to 1,046 s each on 8 vCPUs (AMD EPYC, Intel Xeon).", "a search by a learned potential (OrbMol-v2, with a cheap continuum), with single points and forces by B3LYP-D4 in C-PCM water in PySCF (22 atoms): 264 s on 8 vCPUs (AMD EPYC).", "relaxation of the likeliest forms by B3LYP-D4 in C-PCM water, in PySCF, 2 runs (3 to 4 atoms): 17 to 356 s each on 4 vCPUs (AMD EPYC).", "vibrations by B3LYP-D4 in C-PCM water, in PySCF, 2 runs (3 to 4 atoms): 5 to 20 s each on 4 vCPUs (AMD EPYC).", "def2-TZVPD single points in PySCF, in four functionals in SMD water, and in ωB97M-V also in C-PCM and a vacuum, 10 runs (3 to 20 atoms): 11 to 1,188 s each on 4 vCPUs (AMD EPYC, Intel Xeon).", "vibrations by B3LYP-D4 in C-PCM water, in PySCF, 4 runs (16 to 20 atoms): 251 to 809 s each on 16 vCPUs (AMD EPYC, Intel Xeon).", "a search of outer waters by a learned potential (OrbMol-v2, with a cheap continuum), 8 runs (40 to 56 atoms): 334 to 1,345 s each on 32 vCPUs (AMD EPYC, Intel Xeon).", "relaxation with outer waters by B3LYP-D4 in C-PCM water, in PySCF, 7 runs (40 to 55 atoms): 340 to 1,806 s each on 16 vCPUs (AMD EPYC, Intel Xeon).", "vibrations with outer waters by B3LYP-D4 in C-PCM water, in PySCF, 16 runs (40 to 56 atoms): 1,008 to 2,493 s each on 32 vCPUs (AMD EPYC, Intel Xeon).", "def2-TZVPD single points in PySCF, in three functionals in SMD water, 3 runs (55 atoms): 1,372 to 1,709 s each on 16 vCPUs (AMD EPYC).", "def2-TZVPD single points in PySCF, in three functionals in SMD water, 3 runs (40 atoms): 898 to 1,031 s each on 8 vCPUs (AMD EPYC).", "a search by a learned potential (OrbMol-v2, with a cheap continuum), with single points and forces by B3LYP-D4 in C-PCM water in PySCF (23 atoms): 894 s on 16 vCPUs (Intel Xeon).", "relaxation of the likeliest forms by B3LYP-D4 in C-PCM water, in PySCF (23 atoms): 2,324 s on 16 vCPUs (Intel Xeon).", "relaxation with outer waters by B3LYP-D4 in C-PCM water, in PySCF (56 atoms): 1,734 s on 32 vCPUs (Intel Xeon).", "def2-TZVPD single points in PySCF, in three functionals in SMD water, 2 runs (53 to 56 atoms): 1,102 to 1,198 s each on 32 vCPUs (AMD EPYC)."]}